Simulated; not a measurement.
{"formula": "Y2Rh5ZnB2", "space_group": "P4/mbm", "property": "orbital make-up of the electronic states", "method": {"name": "r²SCAN, with Löwdin's projections of the states", "program": "our DFT code", "known_error": "In our tests on 61 crystals, our DFT code and VASP agreed within 0.05 eV on a centre and 1 point on a share nine times in ten, but another choice of orbitals often changes a share by 10 to 60% of itself, and typically moves a centre by 0.1 eV, or by 0.3 for an early metal's d and 0.7 for a metal's p."}, "notes": ["Our DFT code projects the states on free atoms' orbitals, made orthogonal by Löwdin's method, and our own script averages over energy, so counts and shares are approximate.", "A shell's centre is the mean energy of the middle 80% of its filled states, over all its element's atoms, and its marks are the means around their 10% and 90% points. Its count includes its share of the bonds, so a formally empty shell has one too.", "In our tests against measurement (in arXiv:1505.05245 and arXiv:2007.11150), r²SCAN put the d states of Zn and Cd 1.6 to 3.2 eV too high.", "Energies are from the Fermi level, and states are counted down to −12 eV, or −17 for Y 4d, Zn 3d and B 2p. A shell may have gaps between its marks, so its centre is a mean and needn't be a level. Weight in a distant band can pull a mark far out, and the centre too.", "Densities of states are of both spins, and are converged to about 5%, except beside narrow peaks and in dips. Those at the Fermi level are averaged over about 0.1 eV, so beside a steep edge they take in its tail.", "The rest of the states lies in shells that aren't named, such as most elements' outer s, or in no orbital, as between the atoms. Most metals' empty p shells aren't projected on, so their neighbours' counts and shares take in part of that weight.", "The d shell of Y is wide enough to take in part of the neighbours' states, so its weight in the filled states and at the Fermi level can be too high."], "structure": {"cell": {"a": 9.467, "c": 3.151}, "sites": [["Y", "4g", 0.1762, 0.6762, 0], ["Rh", "2c", 0, 0.5, 0.5], ["Rh", "8j", 0.0693, 0.2203, 0.5], ["Zn", "2a", 0, 0, 0], ["B", "4g", 0.3765, 0.8765, 0]], "relaxed_in": "r²SCAN", "starting_structure": "a calculated one from the Alexandria database"}, "values": {"filled_shells": {"Y 4d": {"electrons_per_atom": 2.1, "centre_eV": -3.14, "lower_mark_eV": -6.4, "upper_mark_eV": -0.8}, "Rh 4d": {"electrons_per_atom": 8.3, "centre_eV": -2.8, "lower_mark_eV": -5.1, "upper_mark_eV": -1.1}, "Zn 3d": {"electrons_per_atom": 10.0, "centre_eV": -6.82, "lower_mark_eV": -7.0, "upper_mark_eV": -6.4}, "B 2p": {"electrons_per_atom": 2.4, "centre_eV": -4.04, "lower_mark_eV": -5.9, "upper_mark_eV": -1.1}}, "states_at_the_fermi_level_per_eV_per_atom": 0.41, "mean_states_per_eV_per_atom_in_ranges_from_the_fermi_level": {"−1.5 to 0 eV": 0.65, "−0.3 to 0 eV": 0.5, "0 to 0.3 eV": 0.34, "0 to 1.5 eV": 0.32}, "shares_at_the_fermi_level_percent": {"Rh 4d": 51, "Y 4d": 16, "B 2p": 12, "the rest": 20}, "states_at_the_fermi_level_per_eV_per_atom_of_its_element": {"Y 4d": 0.33, "Rh 4d": 0.42, "Zn 3d": 0.013, "B 2p": 0.25}}, "ground_state": {"method": "r²SCAN", "program": "our DFT code", "energy_above_hull_meV_per_atom": 0, "magnetic_order": "none"}, "notes_on_the_results": {"notes": ["Within 1.5 eV of the Fermi level the density of states, per eV and atom and averaged over about 0.1 eV, is highest (1.44) at −1.45 eV. Within 1.5 eV of the Fermi level it is lowest (0.18) at +0.65 eV."]}, "run_times": {"this_property": ["Our DFT code, r²SCAN single point with density of states (20 atoms, 176 k-points, 1,029-point k-mesh for the density of states): 34 s on 16 vCPUs (AMD EPYC)."]}}